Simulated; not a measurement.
{"series": "Co in place of Al at the grain boundaries of Al3Sc (L12)", "what_changes": "the boundary", "about": "These values are gathered from the members' own records, and the series may have further members that aren't given here. A pair of members is compared in the methods that have both. The methods disagree on it if two put it in opposite orders, each by more than any stated margin, and it's otherwise too close to tell if one is within that margin. Signs are counted likewise. A percentage is null where the mean size is within the margin. Agreement between methods doesn't show that they're right.", "quantities": [{"quantity": "segregation energy, in eV: the guest's lowest form at the boundary less its lowest in the bulk, so negative where it's bound", "methods_and_checks": ["r²SCAN relaxations, from a learned potential's search, with the other methods as single points on those structures, scaled to their own lattices. They're at 0 K, with one guest in a small periodic cell. A guest is kept to its named sort of site, in the bulk too, though it may prefer another. In our tests on 6 cases in conducting compounds, twice the area moved the lowest segregation energy by 0.03 eV on average (3% of the mean size, and at most 0.05 eV), and the change in the work of separation by 0.02 eV on average (2% of the mean size, and at most 0.03 eV). Harder searches on other potentials found a form over 0.05 eV lower, in the bulk or at the boundary, in 1 of 20 random cases, and on the faces in 1 of 20. The wider cells were of NiAl, RuAl and TiN, the searches were in those, ZrN and TaN, and neither had a silicide or an antisite. Too few measurements could be compared to pass or fail our segregation energies in conducting compounds. Against the only one, a loosely measured free energy in NiAl, r²SCAN bound the guest too strongly, by 438% of the measured size."], "members": [{"member": "Σ11 (113)[1-10] symmetric tilt boundary", "r²SCAN": 0.12, "PBEsol": 0.19, "RPBE": 0.21}, {"member": "Σ5 (210)[001] symmetric tilt boundary", "r²SCAN": -0.93, "PBEsol": -1.07, "RPBE": -0.95}, {"member": "Σ3 (112)[1-10] symmetric tilt boundary", "r²SCAN": -0.21, "PBEsol": -0.36, "RPBE": -0.24}, {"member": "Σ5 (310)[001] symmetric tilt boundary", "r²SCAN": -1.34, "PBEsol": -1.43, "RPBE": -1.28}], "agreement": {"margin": 0.05, "PBEsol against r²SCAN": {"on_each_member's_sign": {"agree": 4, "disagree": 0}, "on_each_pair's_order": {"agree": 6, "disagree": 0}, "mean_difference": -0.0775, "mean_absolute_difference_as_percent_of_the_mean_size": 17.3, "mean_absolute_difference_in_changes_between_members_as_percent_of_their_mean_size": 13.9}, "RPBE against r²SCAN": {"on_each_member's_sign": {"agree": 4, "disagree": 0}, "on_each_pair's_order": {"agree": 6, "disagree": 0}, "mean_difference": 0.025, "mean_absolute_difference_as_percent_of_the_mean_size": 7.7, "mean_absolute_difference_in_changes_between_members_as_percent_of_their_mean_size": 8.6}}}]}